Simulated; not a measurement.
{"formula": "Zr2CoIrSb2", "space_group": "Pm", "property": "relaxed structure and formation energy", "method": {"name": "r²SCAN", "program": "dft", "known_error": "On compounds other than oxides and halides in our tests, it missed measured formation enthalpies by 0.06 eV per atom and volumes by 1.6% on average. Its competing phases and elements may have used any of our builds. Put on one zero, their energies agreed within 0.13 meV per atom in nine of ten, but about one magnetic run in fifty ended in another state."}, "notes": ["A learned potential took the relaxation's first steps, and DFT finished it. No distortion of lower symmetry was looked for, except any that an order of spins or orbitals brings, so the crystal may be unstable against one.", "The values with spin–orbit coupling rest on a further run, with no atom moved. All the others leave it out.", "The hull is built from a list of measured and predicted phases of these elements, in the same method. Most of those were relaxed by a learned potential and then loosely by DFT, which in a few left the potential's cell as it was.", "In our tests the cohesive energies of 22 transition metals missed by 0.4 eV per atom on average, and a compound carries its elements' errors in proportion.", "A label such as Zr1 counts that element's sites, in the structure's order.", "Our list of phases has no other structure of this formula, so none was compared.", "r²SCAN puts the magnetic metals Cr, Fe and Co too low in energy beside many of their compounds, so one that has been made can seem unstable, most of all where that element is among its competing phases. In our tests, the formation energies of CoSb, Co₂P, Zr₂Co, HfCo₂, FeGe, FeSi and Cr₃Si lay about 0.1 to 0.2 eV per atom above measured ones, but those of Pt's alloys with Cr or Fe (CrPt₃, FePt, FePt₃ and Fe₃Pt) lay about as far below.", "With spin–orbit coupling a gap in r²SCAN is usually too narrow, so it needn't be nearer the real one than the gap without."], "caution": "Some of these results are doubtful; see the notes after them.", "values": {"formation_energy_eV_per_atom": -0.918, "energy_above_hull_meV_per_atom": 19, "cohesive_energy_eV_per_atom": 5.64, "band_gap_eV": 1.13, "gap_is_direct": false, "least_direct_gap_eV": 1.24, "density_g_per_cm3": 9.4, "volume_Å3_per_atom": 19.93, "magnetic_order": "none", "formation_energy_with_spin_orbit_eV_per_atom": -0.91, "band_gap_with_spin_orbit_eV": 1.01, "least_direct_gap_with_spin_orbit_eV": 1.14, "dimensions_of_bonding": 3, "is_polar": true, "nearest_neighbours_Å": {"Co–Sb": 2.61, "Zr–Co": 2.61, "Ir–Sb": 2.7}, "neighbours": {"Zr1": "4 Co (1 at 2.64 and 3 at 2.68 Å) and 6 Sb (1 at 3.03 and 5 at 3.05 Å)", "Zr2, Zr5 and Zr8": "2 Co at 2.64 to 2.66 Å, 2 Ir at 2.72 to 2.77 Å and 6 Sb at 3.00 to 3.24 Å", "Zr3, Zr4 and Zr6": "1 Co at 2.61 to 2.64 Å, 3 Ir at 2.70 to 2.76 Å and 6 Sb at 3.06 to 3.22 Å", "Zr7": "3 Co at 2.67 Å, 1 Ir at 2.70 Å and 6 Sb (3 at 3.03, 2 at 3.12 and 1 at 3.15 Å)", "Co1, Co2, Co3 and Co4": "4 Zr at 2.61 to 2.68 Å and 4 Sb at 2.61 to 2.68 Å", "Ir1, Ir2, Ir3 and Ir4": "4 Sb at 2.70 to 2.75 Å and 4 Zr at 2.70 to 2.77 Å", "Sb1": "1 Co at 2.66 Å, 3 Ir (2 at 2.71 and 1 at 2.72 Å) and 6 Zr at 3.06 to 3.20 Å", "Sb2, Sb5 and Sb8": "3 Co at 2.61 to 2.68 Å, 1 Ir at 2.73 to 2.75 Å and 6 Zr at 3.02 to 3.15 Å", "Sb3, Sb4 and Sb6": "2 Co at 2.61 to 2.66 Å, 2 Ir at 2.71 to 2.73 Å and 6 Zr at 3.00 to 3.24 Å", "Sb7": "4 Ir (1 at 2.70, 2 at 2.71 and 1 at 2.72 Å) and 6 Zr (2 at 3.14, 2 at 3.16 and 2 at 3.17 Å)"}, "lowest_mixture_of_other_formulas": [{"formula": "ZrCoSb", "space_group": "F-43m", "share_of_atoms": 0.5, "formation_energy_eV_per_atom": -0.765, "structure_is_from": "OQMD"}, {"formula": "ZrIrSb", "space_group": "F-43m", "share_of_atoms": 0.5, "formation_energy_eV_per_atom": -1.108, "structure_is_by_analogy": true}], "energy_above_that_mixture_meV_per_atom": 19}, "structure": {"cell": {"a": 7.61, "b": 4.386, "c": 14.544, "beta": 99.89}, "sites": [["Zr", "1a", 0, 0, 0], ["Zr", "1a", 0.2426, 0, 0.7509], ["Zr", "1a", 0.4919, 0, 0.5027], ["Zr", "1a", 0.7466, 0, 0.2433], ["Zr", "1b", 0.0054, 0.5, 0.5039], ["Zr", "1b", 0.2457, 0.5, 0.2436], ["Zr", "1b", 0.5006, 0.5, 0.0037], ["Zr", "1b", 0.758, 0.5, 0.7553], ["Co", "1a", 0.1856, 0, 0.5651], ["Co", "1a", 0.6871, 0, 0.0613], ["Co", "1a", 0.939, 0, 0.8159], ["Co", "1b", 0.1857, 0.5, 0.0607], ["Ir", "1a", 0.4341, 0, 0.3103], ["Ir", "1b", 0.4372, 0.5, 0.815], ["Ir", "1b", 0.6871, 0.5, 0.5656], ["Ir", "1b", 0.9358, 0.5, 0.3109], ["Sb", "1a", 0.1236, 0, 0.3795], ["Sb", "1a", 0.371, 0, 0.1189], ["Sb", "1a", 0.6331, 0, 0.8792], ["Sb", "1a", 0.8817, 0, 0.63], ["Sb", "1b", 0.1198, 0.5, 0.8786], ["Sb", "1b", 0.3669, 0.5, 0.6257], ["Sb", "1b", 0.6237, 0.5, 0.3756], ["Sb", "1b", 0.873, 0.5, 0.1188]], "relaxed_in": "r²SCAN", "before_relaxation": {"source": "a calculated one from the Open Quantum Materials Database", "space_group": "Pm", "cell": {"a": 7.651, "b": 4.409, "c": 14.627, "beta": 99.89}, "sites": [["Zr", "1a", 0, 0, 0], ["Zr", "1a", 0.2427, 0, 0.7506], ["Zr", "1a", 0.4928, 0, 0.5026], ["Zr", "1a", 0.7473, 0, 0.2433], ["Zr", "1b", 0.0062, 0.5, 0.5037], ["Zr", "1b", 0.2463, 0.5, 0.2435], ["Zr", "1b", 0.5005, 0.5, 0.0035], ["Zr", "1b", 0.758, 0.5, 0.7552], ["Co", "1a", 0.1864, 0, 0.5649], ["Co", "1a", 0.6872, 0, 0.0613], ["Co", "1a", 0.939, 0, 0.8156], ["Co", "1b", 0.1856, 0.5, 0.0606], ["Ir", "1a", 0.4349, 0, 0.3103], ["Ir", "1b", 0.4371, 0.5, 0.8148], ["Ir", "1b", 0.6878, 0.5, 0.5654], ["Ir", "1b", 0.9366, 0.5, 0.3109], ["Sb", "1a", 0.1246, 0, 0.3795], ["Sb", "1a", 0.3713, 0, 0.1188], ["Sb", "1a", 0.6331, 0, 0.8791], ["Sb", "1a", 0.8822, 0, 0.6297], ["Sb", "1b", 0.1195, 0.5, 0.8784], ["Sb", "1b", 0.3675, 0.5, 0.6255], ["Sb", "1b", 0.6245, 0.5, 0.3756], ["Sb", "1b", 0.873, 0.5, 0.1187]]}}, "notes_on_the_results": {"notes": ["The formation energy is relative to ω-Zr (lower in r²SCAN than its usual form), ferromagnetic fcc Co (lower in r²SCAN than its usual form), fcc Ir and rhombohedral Sb.", "No moments survive from a start with parallel spins.", "The band gap is indirect, from Γ to the zone-boundary point k = (0.5, 0.5, −0.5). The least direct gap lies at the zone-boundary point k = (0.5, 0.5, −0.5). Here k is in the reciprocal axes of the conventional cell.", "Its band edges weren't searched for again with spin–orbit coupling, so its gap with that may be too wide.", "Without spin–orbit coupling, a narrow gap in r²SCAN of a compound of Sb, Te, Hg or Tl can be too wide as well as too narrow."]}, "run_times": {"relaxation_and_ground_state": ["The learned potential PET-OMat, first guess at the structure, which DFT may not use (24 atoms): 9 s on 4 vCPUs (Intel Xeon).", "r²SCAN single point, 2 runs (24 atoms): 27 s (24 k-points, spin-polarised) and 27 s (80 k-points) on 16 vCPUs (AMD EPYC).", "r²SCAN single point (24 atoms, 12 k-points): 24 s on 4 vCPUs (AMD EPYC).", "r²SCAN relaxation (24 atoms, 24 k-points, 5 steps): 19 s on 16 vCPUs (AMD EPYC).", "r²SCAN single point with band energies, 3 runs (24 atoms, 24 k-points): from 16 s (bands at 11 k-points) to 40 s (bands at 73 k-points) on 16 vCPUs (AMD EPYC), summing to 84 s.", "r²SCAN+SOC single point with band energies (24 atoms, 12 k-points, bands at 11 k-points): 51 s on 16 vCPUs (AMD EPYC).", "Together these used 58 vCPU-minutes."]}}